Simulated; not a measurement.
{"material": "amorphous In₂Zn₂O₅ on GaN", "family": "amorphous insulators on GaN and silicon carbide", "design": {"channel": "GaN", "host": "Zn", "guest": "In", "share": 0.5, "nitrogen": 0}, "what": "one periodic stack of amorphous In₂Zn₂O₅ and GaN(0001), with two interfaces", "formula": "Ga120In30Zn30H18N120O84", "method": "Quenched from the melt with the learned potential PET-MAD, and partly relaxed in r²SCAN with the channel's inner planes held. The barriers use this stack's line-up, HSE06 edges for the channel, and dielectric-dependent PBE0 edges for the vibrating glass. The channel is two mirrored halves, whose backs are capped with hydrogen and face each other across a gap.", "check_against_measurements": {"summary": "Barriers for holes were compared with 18 photoemission values from three groups, mostly of simple oxides on GaN. A change of insulator within one group's values was 0.63 eV off, against 1.03 eV for predicting no change, but among the metal oxides alone it was hardly better than predicting no change. Barriers for electrons failed the same check (1.6 eV off, no better than no change), and oxynitrides, the interface's own dipole and the other properties are unchecked.", "properties": {"barrier for holes": {"bar": "missed, with an error in a change of 0.63 eV, where 0.5 was allowed and predicting no change gives 1.03", "least_change_taken_as_resolved": "0.65 eV"}}, "failed": {"barrier for electrons": "an error in a change of 1.63 eV, against a bar of 0.50 and 1.60 for predicting no change"}}, "known_limit": "Against 12 measured cases on GaN and SiC, ten of this method's conduction edges were within about 0.8 eV, as often high as low. MgO's was about 3 eV too low, and that of an oxide of Al and Ti 1.5 eV too high. So a change in the barrier for electrons between insulators was no better than predicting none.", "caveats": ["By our own rule, a cell is partly crystallised if its cations' strongest Bragg peak is over half a perfect crystal's. Glassy ones have 0.15 to 0.4 of it, and some lie between.", "The hybrid's gaps of these glasses can miss those of real films by about 2 eV either way. Silica's is 9.9 eV against a measured 8.9 (Afanas'ev and Stesmans, 2000), and MgO's barriers on GaN are 2.3 eV for holes and 0.1 for electrons, against a measured 1.2 and 2.8 (Supardan and colleagues, 2019)."], "against_photoemission": "This very pair wasn't compared. In the check's ZnO on GaN, the barrier for holes is 0.71 eV below one group's measured value. This design may miss by another amount.", "quench_ps": 13.8, "partly_crystallised": false, "strongest_bragg_peak_of_the_cations": 0.326, "barriers_ev": {"electrons": -1.929, "holes": 1.211}, "r2scan_gap_at_one_k_point_ev": 1.014, "largest_force_left_ev_angstrom": 0.061, "structure_from_learned_potential": {"lattice_angstrom": [[9.567, 5.524, 0.0], [-9.567, 5.524, 0.0], [0.0, 0.0, 49.406]], "sites_fractional": [["Ga", 0.9989, 0.5038, 0.5688], ["Ga", 0.1646, 0.8344, 0.5674], ["Ga", 0.9978, 0.002, 0.5692], ["Ga", 0.1638, 0.3333, 0.5674], ["Ga", 0.3303, 0.6664, 0.5673], ["Ga", 0.3343, 0.1706, 0.5686], ["Ga", 0.4955, 0.4998, 0.5672], ["Ga", 0.6661, 0.8342, 0.5686], ["Ga", 0.5007, 0.0019, 0.5666], ["Ga", 0.6667, 0.3376, 0.5683], ["Ga", 0.8359, 0.6711, 0.5678], ["Ga", 0.8326, 0.1684, 0.5683], ["N", 0.1642, 0.6681, 0.5546], ["N", 0.3325, 0.0023, 0.5551], ["N", 0.1658, 0.1662, 0.5553], ["N", 0.3303, 0.5002, 0.5543], ["N", 0.4994, 0.8338, 0.5548], ["N", 0.4995, 0.3346, 0.5547], ["N", 0.6659, 0.6672, 0.5553], ["N", 0.8323, 0.0015, 0.5552], ["N", 0.6668, 0.1707, 0.555], ["N", 0.8329, 0.5027, 0.555], ["N", 0.9999, 0.8375, 0.5548], ["N", 0.9979, 0.3363, 0.5551], ["Ga", 0.1659, 0.6664, 0.5154], ["Ga", 0.3331, 0.0005, 0.5156], ["Ga", 0.1665, 0.1663, 0.5158], ["Ga", 0.3329, 0.4998, 0.5152], ["Ga", 0.5002, 0.833, 0.5155], ["Ga", 0.5, 0.3333, 0.5155], ["Ga", 0.6666, 0.6668, 0.5157], ["Ga", 0.8334, 0.0002, 0.5158], ["Ga", 0.6673, 0.1678, 0.5156], ["Ga", 0.8335, 0.5003, 0.5157], ["Ga", 0.9999, 0.8342, 0.5155], ["Ga", 0.9996, 0.3339, 0.5158], ["N", 0.0, 0.5, 0.5024], ["N", 0.1667, 0.8333, 0.5024], ["N", 0.0, 0.0, 0.5024], ["N", 0.1667, 0.3333, 0.5024], ["N", 0.3333, 0.6667, 0.5024], ["N", 0.3333, 0.1667, 0.5024], ["N", 0.5, 0.5, 0.5024], ["N", 0.6667, 0.8333, 0.5024], ["N", 0.5, 0.0, 0.5024], ["N", 0.6667, 0.3333, 0.5024], ["N", 0.8333, 0.6667, 0.5024], ["N", 0.8333, 0.1667, 0.5024], ["Ga", 0.0, 0.5, 0.4628], ["Ga", 0.1667, 0.8333, 0.4628], ["Ga", 0.0, 0.0, 0.4628], ["Ga", 0.1667, 0.3333, 0.4628], ["Ga", 0.3333, 0.6667, 0.4628], ["Ga", 0.3333, 0.1667, 0.4628], ["Ga", 0.5, 0.5, 0.4628], ["Ga", 0.6667, 0.8333, 0.4628], ["Ga", 0.5, 0.0, 0.4628], ["Ga", 0.6667, 0.3333, 0.4628], ["Ga", 0.8333, 0.6667, 0.4628], ["Ga", 0.8333, 0.1667, 0.4628], ["N", 0.1667, 0.6667, 0.4498], ["N", 0.3333, 1.0, 0.4498], ["N", 0.1667, 0.1667, 0.4498], ["N", 0.3333, 0.5, 0.4498], ["N", 0.5, 0.8333, 0.4498], ["N", 0.5, 0.3333, 0.4498], ["N", 0.6667, 0.6667, 0.4498], ["N", 0.8333, 1.0, 0.4498], ["N", 0.6667, 0.1667, 0.4498], ["N", 0.8333, 0.5, 0.4498], ["N", 0.0, 0.8333, 0.4498], ["N", 1.0, 0.3333, 0.4498], ["Ga", 0.1667, 0.6667, 0.4102], ["Ga", 0.3333, 1.0, 0.4102], ["Ga", 0.1667, 0.1667, 0.4102], ["Ga", 0.3333, 0.5, 0.4102], ["Ga", 0.5, 0.8333, 0.4102], ["Ga", 0.5, 0.3333, 0.4102], ["Ga", 0.6667, 0.6667, 0.4102], ["Ga", 0.8333, 1.0, 0.4102], ["Ga", 0.6667, 0.1667, 0.4102], ["Ga", 0.8333, 0.5, 0.4102], ["Ga", 0.0, 0.8333, 0.4102], ["Ga", 1.0, 0.3333, 0.4102], ["N", 0.0, 0.5, 0.3972], ["N", 0.1667, 0.8333, 0.3972], ["N", 0.0, 0.0, 0.3972], ["N", 0.1667, 0.3333, 0.3972], ["N", 0.3333, 0.6667, 0.3972], ["N", 0.3333, 0.1667, 0.3972], ["N", 0.5, 0.5, 0.3972], ["N", 0.6667, 0.8333, 0.3972], ["N", 0.5, 0.0, 0.3972], ["N", 0.6667, 0.3333, 0.3972], ["N", 0.8333, 0.6667, 0.3972], ["N", 0.8333, 0.1667, 0.3972], ["Ga", 0.0, 0.5, 0.3576], ["Ga", 0.1667, 0.8333, 0.3576], ["Ga", 0.0, 0.0, 0.3576], ["Ga", 0.1667, 0.3333, 0.3576], ["Ga", 0.3333, 0.6667, 0.3576], ["Ga", 0.3333, 0.1667, 0.3576], ["Ga", 0.5, 0.5, 0.3576], ["Ga", 0.6667, 0.8333, 0.3576], ["Ga", 0.5, 0.0, 0.3576], ["Ga", 0.6667, 0.3333, 0.3576], ["Ga", 0.8333, 0.6667, 0.3576], ["Ga", 0.8333, 0.1667, 0.3576], ["N", 0.1667, 0.6667, 0.3447], ["N", 0.3333, 1.0, 0.3447], ["N", 0.1667, 0.1667, 0.3447], ["N", 0.3333, 0.5, 0.3447], ["N", 0.5, 0.8333, 0.3447], ["N", 0.5, 0.3333, 0.3447], ["N", 0.6667, 0.6667, 0.3447], ["N", 0.8333, 1.0, 0.3447], ["N", 0.6667, 0.1667, 0.3447], ["N", 0.8333, 0.5, 0.3447], ["N", 0.0, 0.8333, 0.3447], ["N", 1.0, 0.3333, 0.3447], ["H", 0.3333, 1.0, 0.324], ["H", 0.1667, 0.1667, 0.324], ["H", 0.3333, 0.5, 0.324], ["H", 0.5, 0.8333, 0.324], ["H", 0.6667, 0.6667, 0.324], ["H", 0.6667, 0.1667, 0.324], ["H", 0.8333, 0.5, 0.324], ["H", 0.0, 0.8333, 0.324], ["H", 1.0, 0.3333, 0.324], ["Ga", 0.0071, 0.5013, 0.9997], ["Ga", 0.176, 0.8351, 0.9993], ["Ga", 0.0043, 0.0007, 0.9999], ["Ga", 0.1707, 0.3338, 0.9984], ["Ga", 0.3382, 0.6678, 0.0032], ["Ga", 0.3355, 0.168, 0.0002], ["Ga", 0.5021, 0.499, 0.9994], ["Ga", 0.6707, 0.8314, 0.998], ["Ga", 0.5039, 0.9972, 0.0012], ["Ga", 0.6666, 0.3311, 0.0002], ["Ga", 0.8411, 0.6683, 0.0013], ["Ga", 0.8366, 0.1647, 0.999], ["N", 0.1681, 0.6678, 0.014], ["N", 0.3388, 0.0017, 0.0133], ["N", 0.1681, 0.1675, 0.0129], ["N", 0.3365, 0.4983, 0.0136], ["N", 0.5092, 0.8342, 0.0137], ["N", 0.503, 0.3339, 0.0134], ["N", 0.6718, 0.6671, 0.0122], ["N", 0.8349, 0.9971, 0.0124], ["N", 0.6706, 0.166, 0.0129], ["N", 0.8372, 0.4988, 0.0126], ["N", 0.0075, 0.8351, 0.0128], ["N", 0.0026, 0.332, 0.0122], ["Ga", 0.1661, 0.667, 0.0528], ["Ga", 0.3338, 0.0002, 0.0524], ["Ga", 0.1668, 0.1672, 0.0521], ["Ga", 0.3335, 0.4988, 0.0525], ["Ga", 0.5022, 0.8339, 0.0528], ["Ga", 0.5004, 0.3336, 0.0524], ["Ga", 0.6668, 0.6669, 0.052], ["Ga", 0.8331, 0.9993, 0.0519], ["Ga", 0.6676, 0.1668, 0.0522], ["Ga", 0.834, 0.4996, 0.0523], ["Ga", 0.0015, 0.834, 0.0523], ["Ga", 0.0006, 0.333, 0.0518], ["N", 0.0, 0.5, 0.0655], ["N", 0.1667, 0.8333, 0.0655], ["N", 0.0, 0.0, 0.0655], ["N", 0.1667, 0.3333, 0.0655], ["N", 0.3333, 0.6667, 0.0655], ["N", 0.3333, 0.1667, 0.0655], ["N", 0.5, 0.5, 0.0655], ["N", 0.6667, 0.8333, 0.0655], ["N", 0.5, 0.0, 0.0655], ["N", 0.6667, 0.3333, 0.0655], ["N", 0.8333, 0.6667, 0.0655], ["N", 0.8333, 0.1667, 0.0655], ["Ga", 0.0, 0.5, 0.1051], ["Ga", 0.1667, 0.8333, 0.1051], ["Ga", 0.0, 0.0, 0.1051], ["Ga", 0.1667, 0.3333, 0.1051], ["Ga", 0.3333, 0.6667, 0.1051], ["Ga", 0.3333, 0.1667, 0.1051], ["Ga", 0.5, 0.5, 0.1051], ["Ga", 0.6667, 0.8333, 0.1051], ["Ga", 0.5, 0.0, 0.1051], ["Ga", 0.6667, 0.3333, 0.1051], ["Ga", 0.8333, 0.6667, 0.1051], ["Ga", 0.8333, 0.1667, 0.1051], ["N", 0.1667, 0.6667, 0.1181], ["N", 0.3333, 1.0, 0.1181], ["N", 0.1667, 0.1667, 0.1181], ["N", 0.3333, 0.5, 0.1181], ["N", 0.5, 0.8333, 0.1181], ["N", 0.5, 0.3333, 0.1181], ["N", 0.6667, 0.6667, 0.1181], ["N", 0.8333, 1.0, 0.1181], ["N", 0.6667, 0.1667, 0.1181], ["N", 0.8333, 0.5, 0.1181], ["N", 0.0, 0.8333, 0.1181], ["N", 1.0, 0.3333, 0.1181], ["Ga", 0.1667, 0.6667, 0.1577], ["Ga", 0.3333, 1.0, 0.1577], ["Ga", 0.1667, 0.1667, 0.1577], ["Ga", 0.3333, 0.5, 0.1577], ["Ga", 0.5, 0.8333, 0.1577], ["Ga", 0.5, 0.3333, 0.1577], ["Ga", 0.6667, 0.6667, 0.1577], ["Ga", 0.8333, 1.0, 0.1577], ["Ga", 0.6667, 0.1667, 0.1577], ["Ga", 0.8333, 0.5, 0.1577], ["Ga", 0.0, 0.8333, 0.1577], ["Ga", 1.0, 0.3333, 0.1577], ["N", 0.0, 0.5, 0.1707], ["N", 0.1667, 0.8333, 0.1707], ["N", 0.0, 0.0, 0.1707], ["N", 0.1667, 0.3333, 0.1707], ["N", 0.3333, 0.6667, 0.1707], ["N", 0.3333, 0.1667, 0.1707], ["N", 0.5, 0.5, 0.1707], ["N", 0.6667, 0.8333, 0.1707], ["N", 0.5, 0.0, 0.1707], ["N", 0.6667, 0.3333, 0.1707], ["N", 0.8333, 0.6667, 0.1707], ["N", 0.8333, 0.1667, 0.1707], ["Ga", 0.0, 0.5, 0.2103], ["Ga", 0.1667, 0.8333, 0.2103], ["Ga", 0.0, 0.0, 0.2103], ["Ga", 0.1667, 0.3333, 0.2103], ["Ga", 0.3333, 0.6667, 0.2103], ["Ga", 0.3333, 0.1667, 0.2103], ["Ga", 0.5, 0.5, 0.2103], ["Ga", 0.6667, 0.8333, 0.2103], ["Ga", 0.5, 0.0, 0.2103], ["Ga", 0.6667, 0.3333, 0.2103], ["Ga", 0.8333, 0.6667, 0.2103], ["Ga", 0.8333, 0.1667, 0.2103], ["N", 0.1667, 0.6667, 0.2232], ["N", 0.3333, 1.0, 0.2232], ["N", 0.1667, 0.1667, 0.2232], ["N", 0.3333, 0.5, 0.2232], ["N", 0.5, 0.8333, 0.2232], ["N", 0.5, 0.3333, 0.2232], ["N", 0.6667, 0.6667, 0.2232], ["N", 0.8333, 1.0, 0.2232], ["N", 0.6667, 0.1667, 0.2232], ["N", 0.8333, 0.5, 0.2232], ["N", 0.0, 0.8333, 0.2232], ["N", 1.0, 0.3333, 0.2232], ["H", 0.3333, 1.0, 0.2439], ["H", 0.1667, 0.1667, 0.2439], ["H", 0.3333, 0.5, 0.2439], ["H", 0.5, 0.8333, 0.2439], ["H", 0.6667, 0.6667, 0.2439], ["H", 0.6667, 0.1667, 0.2439], ["H", 0.8333, 0.5, 0.2439], ["H", 0.0, 0.8333, 0.2439], ["H", 1.0, 0.3333, 0.2439], ["In", 0.848, 0.4897, 0.9437], ["O", 0.1871, 0.6985, 0.6576], ["O", 0.9381, 0.2066, 0.7634], ["O", 0.3292, 0.6856, 0.9676], ["O", 0.1553, 0.3256, 0.6043], ["Zn", 0.2552, 0.9112, 0.8511], ["O", 0.3683, 0.1765, 0.7599], ["O", 0.176, 0.5343, 0.703], ["O", 0.6165, 0.3815, 0.6996], ["O", 0.1745, 0.1891, 0.65], ["Zn", 0.9186, 0.0409, 0.7476], ["In", 0.233, 0.971, 0.7444], ["In", 0.9859, 0.4364, 0.6819], ["O", 0.6268, 0.1527, 0.7369], ["O", 0.1704, 0.7547, 0.8263], ["O", 0.9951, 0.5089, 0.6066], ["O", 0.8431, 0.6783, 0.6054], ["O", 0.5361, 0.7077, 0.8746], ["In", 0.0264, 0.8505, 0.9423], ["O", 0.0299, 0.8306, 0.9023], ["In", 0.5019, 0.804, 0.8418], ["O", 0.8689, 0.9798, 0.9034], ["O", 0.8551, 0.6713, 0.9628], ["O", 0.735, 0.5549, 0.9153], ["Zn", 0.6638, 0.5177, 0.6183], ["O", 0.3437, 0.1811, 0.6065], ["O", 0.0214, 0.3876, 0.8181], ["In", 0.2775, 0.7606, 0.7903], ["O", 0.9928, 0.0012, 0.6069], ["O", 0.6711, 0.6475, 0.6468], ["In", 0.783, 0.0224, 0.6912], ["Zn", 0.5018, 0.6602, 0.6262], ["O", 0.525, 0.2996, 0.8051], ["Zn", 0.317, 0.3487, 0.6259], ["Zn", 0.3534, 0.2372, 0.8677], ["O", 0.676, 0.3253, 0.9629], ["Zn", 0.081, 0.3724, 0.7797], ["O", 0.2177, 0.5645, 0.7638], ["O", 0.6812, 0.1606, 0.8061], ["Zn", 0.9534, 0.7817, 0.7752], ["O", 0.2381, 0.0464, 0.705], ["In", 0.4773, 0.7989, 0.9397], ["O", 0.7905, 0.3255, 0.9149], ["O", 0.9698, 0.0412, 0.7061], ["O", 0.6032, 0.9615, 0.9121], ["Zn", 0.3843, 0.5488, 0.7846], ["In", 0.9271, 0.3455, 0.8843], ["Zn", 0.3522, 0.2721, 0.7925], ["In", 0.9938, 0.6667, 0.632], ["O", 0.6603, 0.4168, 0.756], ["O", 0.6687, 0.8161, 0.9585], ["O", 0.933, 0.4588, 0.733], ["In", 0.6678, 0.1474, 0.9408], ["O", 0.7785, 0.7021, 0.7907], ["In", 0.6322, 0.2018, 0.6894], ["O", 0.3549, 0.3981, 0.8524], ["O", 0.0236, 0.8462, 0.6547], ["In", 0.1723, 0.1803, 0.691], ["O", 0.8277, 0.1672, 0.6056], ["Zn", 0.3398, 0.3351, 0.9463], ["In", 0.5799, 0.3454, 0.908], ["O", 0.3179, 0.6599, 0.6043], ["In", 0.822, 0.12, 0.8262], ["O", 0.334, 0.1744, 0.9634], ["Zn", 0.944, 0.8538, 0.7116], ["Zn", 0.8342, 0.2545, 0.7389], ["O", 0.6646, 0.8315, 0.6058], ["In", 0.5116, 0.9193, 0.7304], ["Zn", 0.7838, 0.7811, 0.8248], ["O", 0.3923, 0.3519, 0.9073], ["O", 0.0008, 0.3473, 0.6468], ["O", 0.799, 0.4841, 0.8202], ["O", 0.749, 0.6793, 0.7108], ["In", 0.5568, 0.1693, 0.7749], ["O", 0.7083, 0.9031, 0.8298], ["Zn", 0.3591, 0.0321, 0.9477], ["In", 0.6625, 0.0009, 0.6295], ["Zn", 0.6194, 0.7127, 0.7317], ["O", 0.3319, 0.5118, 0.6488], ["O", 0.6572, 0.1878, 0.6477], ["Zn", 0.164, 0.4885, 0.6242], ["Zn", 0.9944, 0.1748, 0.6286], ["O", 0.7163, 0.9208, 0.7338], ["In", 0.3562, 0.5078, 0.8876], ["O", 0.331, 0.6146, 0.9184], ["O", 0.5001, 0.9859, 0.9635], ["Zn", 0.6897, 0.499, 0.7913], ["O", 0.996, 0.1188, 0.8422], ["In", 0.004, 0.9743, 0.8733], ["O", 0.8411, 0.2382, 0.6985], ["In", 0.167, 0.0143, 0.6282], ["Zn", 0.8507, 0.0049, 0.942], ["Zn", 0.5011, 0.1675, 0.6242], ["O", 0.4391, 0.94, 0.8556], ["O", 0.49, 0.8147, 0.6478], ["O", 0.873, 0.7774, 0.8564], ["O", 0.2947, 0.8456, 0.7192], ["Zn", 0.8306, 0.3317, 0.6255], ["O", 0.1613, 0.8346, 0.6051], ["Zn", 0.6866, 0.8651, 0.891], ["In", 0.195, 0.8681, 0.6815], ["O", 0.7593, 0.1939, 0.8612], ["In", 0.8029, 0.5337, 0.7248], ["O", 0.1257, 0.3854, 0.8784], ["O", 0.1172, 0.7675, 0.7677], ["O", 0.5794, 0.9933, 0.6912], ["O", 0.492, 0.1321, 0.918], ["In", 0.4738, 0.3568, 0.7331], ["O", 0.9902, 0.9892, 0.9627], ["O", 0.5023, 0.0052, 0.6042], ["O", 0.8257, 0.1411, 0.9618], ["O", 0.9481, 0.5359, 0.8725], ["O", 0.1941, 0.8628, 0.962], ["O", 0.6673, 0.3502, 0.6062], ["O", 0.4531, 0.7059, 0.7146], ["In", 0.1549, 0.3275, 0.8381], ["O", 0.0207, 0.9402, 0.7521], ["O", 0.0131, 0.7237, 0.7112], ["O", 0.8635, 0.5158, 0.6634], ["Zn", 0.8824, 0.6598, 0.8848], ["O", 0.5388, 0.2539, 0.8691], ["O", 0.3336, 0.003, 0.6494], ["O", 0.4856, 0.4928, 0.6046], ["O", 0.828, 0.0011, 0.6512], ["In", 0.3534, 0.6635, 0.6763], ["In", 0.1296, 0.646, 0.7331], ["O", 0.2425, 0.3538, 0.7965], ["O", 0.1863, 0.3506, 0.9615], ["O", 0.416, 0.9429, 0.769], ["In", 0.3335, 0.8347, 0.6259], ["Zn", 0.1966, 0.5197, 0.9477], ["O", 0.5083, 0.499, 0.9624], ["Zn", 0.6733, 0.6415, 0.9464], ["Zn", 0.718, 0.5659, 0.6746], ["O", 0.0222, 0.5104, 0.962], ["In", 0.0001, 0.5583, 0.8321], ["Zn", 0.3103, 0.5165, 0.729], ["O", 0.2976, 0.3448, 0.7158], ["O", 0.3939, 0.6843, 0.8094], ["Zn", 0.8255, 0.8351, 0.6292], ["In", 0.6612, 0.2878, 0.8355], ["O", 0.4823, 0.5403, 0.7534], ["Zn", 0.5489, 0.0684, 0.8839], ["O", 0.2121, 0.0483, 0.8615]]}, "structure_after_r2scan": {"lattice_angstrom": [[9.567, 5.524, 0.0], [-9.567, 5.524, 0.0], [0.0, 0.0, 49.406]], "sites_fractional": [["Ga", 0.9969, 0.501, 0.5687], ["Ga", 0.1626, 0.832, 0.5674], ["Ga", 0.9956, 0.9994, 0.5691], ["Ga", 0.1618, 0.3306, 0.5674], ["Ga", 0.3279, 0.6638, 0.5672], ["Ga", 0.3323, 0.1681, 0.5685], ["Ga", 0.4933, 0.4972, 0.5671], ["Ga", 0.6638, 0.8311, 0.5685], ["Ga", 0.4982, 0.999, 0.5666], ["Ga", 0.6647, 0.3349, 0.5682], ["Ga", 0.8337, 0.6685, 0.5678], ["Ga", 0.8302, 0.1654, 0.5682], ["N", 0.1622, 0.666, 0.5546], ["N", 0.3306, 0.0001, 0.5553], ["N", 0.164, 0.164, 0.5553], ["N", 0.3284, 0.4979, 0.5543], ["N", 0.4973, 0.8312, 0.5549], ["N", 0.4976, 0.3323, 0.5548], ["N", 0.664, 0.6646, 0.5553], ["N", 0.8302, 0.9988, 0.5552], ["N", 0.6646, 0.1679, 0.5551], ["N", 0.8313, 0.5005, 0.5551], ["N", 0.998, 0.8351, 0.5549], ["N", 0.9957, 0.3336, 0.5552], ["Ga", 0.1658, 0.6664, 0.5153], ["Ga", 0.3328, 0.0003, 0.5155], ["Ga", 0.1663, 0.166, 0.5157], ["Ga", 0.3327, 0.4997, 0.5152], ["Ga", 0.5, 0.8329, 0.5154], ["Ga", 0.4998, 0.333, 0.5154], ["Ga", 0.6666, 0.6666, 0.5157], ["Ga", 0.8332, 0.9999, 0.5157], ["Ga", 0.6669, 0.1674, 0.5155], ["Ga", 0.8333, 0.5001, 0.5156], ["Ga", 0.9997, 0.8339, 0.5155], ["Ga", 0.9994, 0.3337, 0.5157], ["N", 0.0, 0.5, 0.5024], ["N", 0.1667, 0.8333, 0.5024], ["N", 0.0, 0.0, 0.5024], ["N", 0.1667, 0.3333, 0.5024], ["N", 0.3333, 0.6667, 0.5024], ["N", 0.3333, 0.1667, 0.5024], ["N", 0.5, 0.5, 0.5024], ["N", 0.6667, 0.8333, 0.5024], ["N", 0.5, 0.0, 0.5024], ["N", 0.6667, 0.3333, 0.5024], ["N", 0.8333, 0.6667, 0.5024], ["N", 0.8333, 0.1667, 0.5024], ["Ga", 0.0, 0.5, 0.4628], ["Ga", 0.1667, 0.8333, 0.4628], ["Ga", 0.0, 0.0, 0.4628], ["Ga", 0.1667, 0.3333, 0.4628], ["Ga", 0.3333, 0.6667, 0.4628], ["Ga", 0.3333, 0.1667, 0.4628], ["Ga", 0.5, 0.5, 0.4628], ["Ga", 0.6667, 0.8333, 0.4628], ["Ga", 0.5, 0.0, 0.4628], ["Ga", 0.6667, 0.3333, 0.4628], ["Ga", 0.8333, 0.6667, 0.4628], ["Ga", 0.8333, 0.1667, 0.4628], ["N", 0.1667, 0.6667, 0.4498], ["N", 0.3333, 1.0, 0.4498], ["N", 0.1667, 0.1667, 0.4498], ["N", 0.3333, 0.5, 0.4498], ["N", 0.5, 0.8333, 0.4498], ["N", 0.5, 0.3333, 0.4498], ["N", 0.6667, 0.6667, 0.4498], ["N", 0.8333, 1.0, 0.4498], ["N", 0.6667, 0.1667, 0.4498], ["N", 0.8333, 0.5, 0.4498], ["N", 0.0, 0.8333, 0.4498], ["N", 1.0, 0.3333, 0.4498], ["Ga", 0.1667, 0.6667, 0.4102], ["Ga", 0.3333, 1.0, 0.4102], ["Ga", 0.1667, 0.1667, 0.4102], ["Ga", 0.3333, 0.5, 0.4102], ["Ga", 0.5, 0.8333, 0.4102], ["Ga", 0.5, 0.3333, 0.4102], ["Ga", 0.6667, 0.6667, 0.4102], ["Ga", 0.8333, 1.0, 0.4102], ["Ga", 0.6667, 0.1667, 0.4102], ["Ga", 0.8333, 0.5, 0.4102], ["Ga", 0.0, 0.8333, 0.4102], ["Ga", 1.0, 0.3333, 0.4102], ["N", 0.0, 0.5, 0.3972], ["N", 0.1667, 0.8333, 0.3972], ["N", 0.0, 0.0, 0.3972], ["N", 0.1667, 0.3333, 0.3972], ["N", 0.3333, 0.6667, 0.3972], ["N", 0.3333, 0.1667, 0.3972], ["N", 0.5, 0.5, 0.3972], ["N", 0.6667, 0.8333, 0.3972], ["N", 0.5, 0.0, 0.3972], ["N", 0.6667, 0.3333, 0.3972], ["N", 0.8333, 0.6667, 0.3972], ["N", 0.8333, 0.1667, 0.3972], ["Ga", 0.0, 0.5, 0.3576], ["Ga", 0.1667, 0.8333, 0.3576], ["Ga", 0.0, 0.0, 0.3576], ["Ga", 0.1667, 0.3333, 0.3576], ["Ga", 0.3333, 0.6667, 0.3576], ["Ga", 0.3333, 0.1667, 0.3576], ["Ga", 0.5, 0.5, 0.3576], ["Ga", 0.6667, 0.8333, 0.3576], ["Ga", 0.5, 0.0, 0.3576], ["Ga", 0.6667, 0.3333, 0.3576], ["Ga", 0.8333, 0.6667, 0.3576], ["Ga", 0.8333, 0.1667, 0.3576], ["N", 0.1667, 0.6667, 0.3447], ["N", 0.3333, 1.0, 0.3447], ["N", 0.1667, 0.1667, 0.3447], ["N", 0.3333, 0.5, 0.3447], ["N", 0.5, 0.8333, 0.3447], ["N", 0.5, 0.3333, 0.3447], ["N", 0.6667, 0.6667, 0.3447], ["N", 0.8333, 1.0, 0.3447], ["N", 0.6667, 0.1667, 0.3447], ["N", 0.8333, 0.5, 0.3447], ["N", 0.0, 0.8333, 0.3447], ["N", 1.0, 0.3333, 0.3447], ["H", 0.3333, 1.0, 0.324], ["H", 0.1667, 0.1667, 0.324], ["H", 0.3333, 0.5, 0.324], ["H", 0.5, 0.8333, 0.324], ["H", 0.6667, 0.6667, 0.324], ["H", 0.6667, 0.1667, 0.324], ["H", 0.8333, 0.5, 0.324], ["H", 0.0, 0.8333, 0.324], ["H", 1.0, 0.3333, 0.324], ["Ga", 0.0056, 0.5017, 0.9996], ["Ga", 0.1743, 0.8353, 0.9994], ["Ga", 0.0028, 0.0018, 0.9997], ["Ga", 0.169, 0.3347, 0.9984], ["Ga", 0.3364, 0.6679, 0.0034], ["Ga", 0.3339, 0.1686, 0.0003], ["Ga", 0.5007, 0.4992, 0.9995], ["Ga", 0.669, 0.8318, 0.9982], ["Ga", 0.5024, 0.9975, 0.0014], ["Ga", 0.665, 0.3313, 0.0003], ["Ga", 0.8397, 0.6689, 0.0014], ["Ga", 0.8353, 0.1653, 0.999], ["N", 0.1668, 0.6681, 0.0139], ["N", 0.3373, 0.002, 0.0132], ["N", 0.1666, 0.1681, 0.0128], ["N", 0.3354, 0.4986, 0.0135], ["N", 0.5078, 0.8346, 0.0137], ["N", 0.5016, 0.3342, 0.0133], ["N", 0.6704, 0.6675, 0.0121], ["N", 0.8336, 0.9978, 0.0122], ["N", 0.6695, 0.1665, 0.0128], ["N", 0.8359, 0.4993, 0.0124], ["N", 0.0063, 0.836, 0.0126], ["N", 0.0012, 0.3327, 0.012], ["Ga", 0.1658, 0.667, 0.0529], ["Ga", 0.3336, 0.0003, 0.0525], ["Ga", 0.1666, 0.1673, 0.0522], ["Ga", 0.3333, 0.4987, 0.0526], ["Ga", 0.502, 0.834, 0.0529], ["Ga", 0.5001, 0.3335, 0.0525], ["Ga", 0.6666, 0.667, 0.0521], ["Ga", 0.833, 0.9994, 0.052], ["Ga", 0.6675, 0.1668, 0.0524], ["Ga", 0.8339, 0.4996, 0.0523], ["Ga", 0.0015, 0.8343, 0.0524], ["Ga", 0.0005, 0.3331, 0.0519], ["N", 0.0, 0.5, 0.0655], ["N", 0.1667, 0.8333, 0.0655], ["N", 0.0, 0.0, 0.0655], ["N", 0.1667, 0.3333, 0.0655], ["N", 0.3333, 0.6667, 0.0655], ["N", 0.3333, 0.1667, 0.0655], ["N", 0.5, 0.5, 0.0655], ["N", 0.6667, 0.8333, 0.0655], ["N", 0.5, 0.0, 0.0655], ["N", 0.6667, 0.3333, 0.0655], ["N", 0.8333, 0.6667, 0.0655], ["N", 0.8333, 0.1667, 0.0655], ["Ga", 0.0, 0.5, 0.1051], ["Ga", 0.1667, 0.8333, 0.1051], ["Ga", 0.0, 0.0, 0.1051], ["Ga", 0.1667, 0.3333, 0.1051], ["Ga", 0.3333, 0.6667, 0.1051], ["Ga", 0.3333, 0.1667, 0.1051], ["Ga", 0.5, 0.5, 0.1051], ["Ga", 0.6667, 0.8333, 0.1051], ["Ga", 0.5, 0.0, 0.1051], ["Ga", 0.6667, 0.3333, 0.1051], ["Ga", 0.8333, 0.6667, 0.1051], ["Ga", 0.8333, 0.1667, 0.1051], ["N", 0.1667, 0.6667, 0.1181], ["N", 0.3333, 1.0, 0.1181], ["N", 0.1667, 0.1667, 0.1181], ["N", 0.3333, 0.5, 0.1181], ["N", 0.5, 0.8333, 0.1181], ["N", 0.5, 0.3333, 0.1181], ["N", 0.6667, 0.6667, 0.1181], ["N", 0.8333, 1.0, 0.1181], ["N", 0.6667, 0.1667, 0.1181], ["N", 0.8333, 0.5, 0.1181], ["N", 0.0, 0.8333, 0.1181], ["N", 1.0, 0.3333, 0.1181], ["Ga", 0.1667, 0.6667, 0.1577], ["Ga", 0.3333, 1.0, 0.1577], ["Ga", 0.1667, 0.1667, 0.1577], ["Ga", 0.3333, 0.5, 0.1577], ["Ga", 0.5, 0.8333, 0.1577], ["Ga", 0.5, 0.3333, 0.1577], ["Ga", 0.6667, 0.6667, 0.1577], ["Ga", 0.8333, 1.0, 0.1577], ["Ga", 0.6667, 0.1667, 0.1577], ["Ga", 0.8333, 0.5, 0.1577], ["Ga", 0.0, 0.8333, 0.1577], ["Ga", 1.0, 0.3333, 0.1577], ["N", 0.0, 0.5, 0.1707], ["N", 0.1667, 0.8333, 0.1707], ["N", 0.0, 0.0, 0.1707], ["N", 0.1667, 0.3333, 0.1707], ["N", 0.3333, 0.6667, 0.1707], ["N", 0.3333, 0.1667, 0.1707], ["N", 0.5, 0.5, 0.1707], ["N", 0.6667, 0.8333, 0.1707], ["N", 0.5, 0.0, 0.1707], ["N", 0.6667, 0.3333, 0.1707], ["N", 0.8333, 0.6667, 0.1707], ["N", 0.8333, 0.1667, 0.1707], ["Ga", 0.0, 0.5, 0.2103], ["Ga", 0.1667, 0.8333, 0.2103], ["Ga", 0.0, 0.0, 0.2103], ["Ga", 0.1667, 0.3333, 0.2103], ["Ga", 0.3333, 0.6667, 0.2103], ["Ga", 0.3333, 0.1667, 0.2103], ["Ga", 0.5, 0.5, 0.2103], ["Ga", 0.6667, 0.8333, 0.2103], ["Ga", 0.5, 0.0, 0.2103], ["Ga", 0.6667, 0.3333, 0.2103], ["Ga", 0.8333, 0.6667, 0.2103], ["Ga", 0.8333, 0.1667, 0.2103], ["N", 0.1667, 0.6667, 0.2232], ["N", 0.3333, 1.0, 0.2232], ["N", 0.1667, 0.1667, 0.2232], ["N", 0.3333, 0.5, 0.2232], ["N", 0.5, 0.8333, 0.2232], ["N", 0.5, 0.3333, 0.2232], ["N", 0.6667, 0.6667, 0.2232], ["N", 0.8333, 1.0, 0.2232], ["N", 0.6667, 0.1667, 0.2232], ["N", 0.8333, 0.5, 0.2232], ["N", 0.0, 0.8333, 0.2232], ["N", 1.0, 0.3333, 0.2232], ["H", 0.3333, 1.0, 0.2439], ["H", 0.1667, 0.1667, 0.2439], ["H", 0.3333, 0.5, 0.2439], ["H", 0.5, 0.8333, 0.2439], ["H", 0.6667, 0.6667, 0.2439], ["H", 0.6667, 0.1667, 0.2439], ["H", 0.8333, 0.5, 0.2439], ["H", 0.0, 0.8333, 0.2439], ["H", 1.0, 0.3333, 0.2439], ["In", 0.8434, 0.4907, 0.9439], ["O", 0.1794, 0.6906, 0.6577], ["O", 0.9262, 0.1961, 0.7642], ["O", 0.3281, 0.6829, 0.9676], ["O", 0.151, 0.3199, 0.6043], ["Zn", 0.244, 0.9108, 0.851], ["O", 0.3546, 0.1678, 0.7601], ["O", 0.1641, 0.5237, 0.7031], ["O", 0.6077, 0.371, 0.7002], ["O", 0.1674, 0.1808, 0.6503], ["Zn", 0.9059, 0.0304, 0.748], ["In", 0.2201, 0.9611, 0.7449], ["In", 0.9747, 0.4224, 0.6819], ["O", 0.6151, 0.1429, 0.7373], ["O", 0.1586, 0.7539, 0.8263], ["O", 0.9912, 0.5029, 0.6066], ["O", 0.8383, 0.6722, 0.6055], ["O", 0.5302, 0.7064, 0.8739], ["In", 0.0229, 0.8502, 0.9425], ["O", 0.0217, 0.8309, 0.9023], ["In", 0.4919, 0.8035, 0.8418], ["O", 0.8608, 0.9802, 0.9032], ["O", 0.8519, 0.6718, 0.9627], ["O", 0.7279, 0.5549, 0.9153], ["Zn", 0.6583, 0.511, 0.6184], ["O", 0.3388, 0.1751, 0.6067], ["O", 0.0137, 0.3882, 0.8182], ["In", 0.2635, 0.7527, 0.7905], ["O", 0.9883, 0.9958, 0.6069], ["O", 0.6651, 0.6395, 0.6472], ["In", 0.7696, 0.008, 0.6914], ["Zn", 0.4943, 0.6527, 0.6262], ["O", 0.5093, 0.2895, 0.8057], ["Zn", 0.3118, 0.3416, 0.626], ["Zn", 0.346, 0.2384, 0.8686], ["O", 0.6722, 0.3255, 0.9629], ["Zn", 0.0678, 0.3647, 0.78], ["O", 0.2056, 0.5558, 0.764], ["O", 0.6734, 0.16, 0.8057], ["Zn", 0.9418, 0.7732, 0.7766], ["O", 0.2242, 0.0357, 0.7054], ["In", 0.4727, 0.8003, 0.9399], ["O", 0.7844, 0.3256, 0.9149], ["O", 0.9573, 0.0297, 0.7068], ["O", 0.5955, 0.961, 0.9117], ["Zn", 0.371, 0.5427, 0.7851], ["In", 0.9189, 0.3454, 0.8843], ["Zn", 0.3381, 0.2638, 0.7926], ["In", 0.9878, 0.659, 0.6319], ["O", 0.6465, 0.4056, 0.7569], ["O", 0.6648, 0.8164, 0.9582], ["O", 0.9201, 0.4469, 0.7334], ["In", 0.6631, 0.1479, 0.941], ["O", 0.7649, 0.696, 0.7913], ["In", 0.6222, 0.191, 0.6893], ["O", 0.3462, 0.3978, 0.8526], ["O", 0.0164, 0.8377, 0.6546], ["In", 0.159, 0.1696, 0.6913], ["O", 0.8218, 0.1598, 0.6056], ["Zn", 0.3351, 0.3349, 0.9466], ["In", 0.5732, 0.3453, 0.9088], ["O", 0.3128, 0.6548, 0.6043], ["In", 0.8129, 0.1186, 0.8259], ["O", 0.3299, 0.1741, 0.9634], ["Zn", 0.9321, 0.8426, 0.713], ["Zn", 0.8227, 0.2429, 0.7393], ["O", 0.6591, 0.8249, 0.6058], ["In", 0.4997, 0.9103, 0.7308], ["Zn", 0.7717, 0.7792, 0.8252], ["O", 0.3857, 0.3526, 0.9072], ["O", 0.9931, 0.3376, 0.6467], ["O", 0.7866, 0.4787, 0.8202], ["O", 0.7377, 0.6683, 0.712], ["In", 0.5446, 0.1637, 0.775], ["O", 0.6962, 0.9017, 0.8287], ["Zn", 0.3546, 0.0309, 0.9483], ["In", 0.6565, 0.9929, 0.6293], ["Zn", 0.6058, 0.7015, 0.7322], ["O", 0.3243, 0.5039, 0.6488], ["O", 0.6501, 0.1791, 0.6478], ["Zn", 0.157, 0.481, 0.6241], ["Zn", 0.9884, 0.1666, 0.6285], ["O", 0.7032, 0.9099, 0.7343], ["In", 0.3493, 0.5083, 0.8878], ["O", 0.3242, 0.6191, 0.9176], ["O", 0.4973, 0.9856, 0.9636], ["Zn", 0.6744, 0.4926, 0.7919], ["O", 0.9872, 0.1165, 0.8417], ["In", 0.9957, 0.9741, 0.8736], ["O", 0.8303, 0.2253, 0.6988], ["In", 0.1616, 0.0079, 0.6284], ["Zn", 0.8456, 0.0039, 0.9422], ["Zn", 0.4965, 0.1621, 0.6241], ["O", 0.4287, 0.9397, 0.8555], ["O", 0.4835, 0.8059, 0.6482], ["O", 0.8655, 0.7783, 0.8563], ["O", 0.2822, 0.8354, 0.7196], ["Zn", 0.824, 0.3244, 0.6255], ["O", 0.1567, 0.8293, 0.6052], ["Zn", 0.6782, 0.8648, 0.8908], ["In", 0.1844, 0.8591, 0.6817], ["O", 0.7524, 0.1943, 0.8607], ["In", 0.7894, 0.5211, 0.7259], ["O", 0.1183, 0.3891, 0.8779], ["O", 0.102, 0.7553, 0.7679], ["O", 0.567, 0.9821, 0.6916], ["O", 0.4858, 0.1323, 0.9183], ["In", 0.4619, 0.3479, 0.7333], ["O", 0.9878, 0.9906, 0.9623], ["O", 0.4963, 0.9985, 0.6043], ["O", 0.8218, 0.1419, 0.9616], ["O", 0.9375, 0.5351, 0.8725], ["O", 0.1904, 0.8606, 0.9618], ["O", 0.6635, 0.3442, 0.6062], ["O", 0.4408, 0.696, 0.7152], ["In", 0.1458, 0.3262, 0.8384], ["O", 0.0093, 0.931, 0.7532], ["O", 0.0002, 0.712, 0.711], ["O", 0.8565, 0.5062, 0.6632], ["Zn", 0.8731, 0.6597, 0.885], ["O", 0.5313, 0.2545, 0.8697], ["O", 0.3259, 0.9947, 0.6501], ["O", 0.481, 0.4876, 0.6046], ["O", 0.8195, 0.9911, 0.6517], ["In", 0.3434, 0.6537, 0.6764], ["In", 0.1164, 0.6349, 0.7331], ["O", 0.23, 0.3468, 0.797], ["O", 0.1819, 0.3514, 0.9613], ["O", 0.4017, 0.9356, 0.7694], ["In", 0.3282, 0.8285, 0.6262], ["Zn", 0.1925, 0.5208, 0.9475], ["O", 0.5056, 0.4975, 0.9623], ["Zn", 0.6699, 0.6428, 0.9467], ["Zn", 0.7146, 0.5591, 0.6748], ["O", 0.0186, 0.5119, 0.9616], ["In", 0.9882, 0.5571, 0.8322], ["Zn", 0.2974, 0.5059, 0.7294], ["O", 0.2872, 0.3361, 0.7156], ["O", 0.3807, 0.6789, 0.81], ["Zn", 0.8192, 0.8274, 0.6293], ["In", 0.6493, 0.2827, 0.8357], ["O", 0.4693, 0.5296, 0.7543], ["Zn", 0.5357, 0.0658, 0.8844], ["O", 0.2034, 0.0496, 0.8617]]}, "definitions": "The barrier for holes is the channel's valence edge less the insulator's, and that for electrons is the insulator's conduction edge less the channel's. By our own rule, the glass's valence edge passes over one filled level for every 20 anions, which in oxides usually puts it 0.2 to 0.7 eV under the highest, and with nitrogen can put it further. Its conduction edge passes over up to as many empty levels that are spread over fewer than ten atoms.", "run_times": ["r²SCAN and HSE06 on the channel's crystal (4 atoms): 11 s on 16 vCPUs (Intel Xeon).", "melt, quench and vibrations of the glass with PET-MAD, 6 runs (126 atoms): 2,170 to 3,081 s each on 4 vCPUs (AMD EPYC).", "r²SCAN relaxation of the glass in the DFT code, 6 runs (126 atoms): 197 to 872 s each on 16 vCPUs (AMD EPYC).", "levels of the glass in the DFT code, once with HSE06 and twice with dielectric-dependent PBE0, 6 runs (126 atoms): 428 to 896 s each on 16 vCPUs (AMD EPYC, Intel Xeon).", "melt and quench of the insulator on the channel with PET-MAD, 10 runs (312 atoms): 725 to 1,678 s each on 16 vCPUs (AMD EPYC, Intel Xeon).", "r²SCAN relaxation of the stack in the DFT code, 10 runs (402 atoms): 415 to 850 s each on 16 vCPUs (AMD EPYC, Intel Xeon)."]}